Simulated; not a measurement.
{"formula": "Ta7Mn6", "space_group": "R-3m", "property": "electric field gradients and quadrupole couplings", "method": {"name": "r²SCAN", "program": "dft", "known_error": "In our tests on 74 crystals, none a known magnet or with a U, 83 quadrupole couplings lay typically 10% from the measured ones, but small ones can be far off, and in four salts with nearly degenerate d orbitals Fe's Mössbauer splittings were mostly 1.6 to 3 times too large."}, "notes": ["The gradients are for atoms at rest. Vzz is the tensor's principal value of largest size. A coupling is the size of eQVzz/h, for the isotope's tabulated quadrupole moment Q (Stone, IAEA, INDC(NDS)-0833, 2021). A site's number counts its element's sites in the structure's order.", "Spin–orbit coupling is left out, which can move the gradients at and beside Ta. In our tests it moved some heavy elements' by next to nothing, and Bi's in Bi₂Se₃ by over half.", "The remaining notes are on the crystal's structure and ground state.", "r²SCAN can give a metal moments that are too large, or that the real one lacks, and can choose the wrong order."], "caution": "Some of these results are doubtful; see the notes after them.", "structure": {"cell": {"a": 4.998, "c": 27.702}, "sites": [["Ta", "3a", 0, 0, 0], ["Ta", "6c", 0, 0, 0.1632], ["Ta", "6c", 0, 0, 0.3522], ["Ta", "6c", 0, 0, 0.4535], ["Mn", "18h", 0.1626, 0.8374, 0.7438]], "relaxed_in": "r²SCAN", "starting_structure": "a guess, made by putting other elements into another crystal's structure, and relaxing or resizing it with learned potentials"}, "values": {"sites": {"Ta1": {"Vzz_1e21_V_per_m2": -4.03, "asymmetry": 0.39, "isotope": "181Ta", "quadrupole_coupling_size_MHz": 309, "highest_NQR_line_MHz": 65.1}, "Ta2": {"Vzz_1e21_V_per_m2": -7.18, "asymmetry": 0.22, "isotope": "181Ta", "quadrupole_coupling_size_MHz": 551, "highest_NQR_line_MHz": 117}, "Ta3": {"Vzz_1e21_V_per_m2": 7.07, "asymmetry": 0.57, "isotope": "181Ta", "quadrupole_coupling_size_MHz": 542, "highest_NQR_line_MHz": 112}, "Ta4": {"Vzz_1e21_V_per_m2": 20.3, "asymmetry": 0.27, "isotope": "181Ta", "quadrupole_coupling_size_MHz": 1558, "highest_NQR_line_MHz": 331}, "Mn": {"Vzz_1e21_V_per_m2": -1.29, "asymmetry": 0.52, "isotope": "55Mn", "quadrupole_coupling_size_MHz": 10.3, "highest_NQR_line_MHz": 2.95}}}, "ground_state": {"method": "r²SCAN", "program": "dft", "energy_above_hull_meV_per_atom": 47, "magnetic_order": "antiferromagnetic"}, "notes_on_the_results": {"notes": ["By Löwdin's projections, Mn's d orbitals hold 5.76 electrons, and dxy + dx²−y² − (dxz + dyz)/2 − dz² is −0.05, with z along the axis of Vzz. These counts move charge from anions to cations, so they compare only between sites with like neighbours, and to about 0.03 electron. A positive imbalance makes Vzz more positive, but uneven p orbitals, which aren't counted, often outweigh it.", "At Ta1, Ta2, Ta3 and Ta4, a coarser mesh of k-points may change the gradient by up to a quarter, or by 0.04 × 10²¹ V/m² where it is small.", "The gradients are those of the magnetic state, whose order, uneven filling of the orbitals or slight distortion can give a site a gradient or an asymmetry that the structure's symmetry forbids. Where it makes a site's atoms differ, the largest is given. Vzz runs from −1.29 to −0.72 at Mn. An NQR line leaves out the hyperfine field of that order, which would split it.", "The remaining notes are on the crystal's structure and ground state.", "In its magnetic order, a distortion strains the crystal by up to 0.8% and shifts atoms by up to 0.04 Å, which is averaged out in the structure that is given."]}, "run_times": {"this_property": ["r²SCAN single point with electric field gradients, 2 runs (26 atoms, spin-polarised): 60 s (140 k-points) and 1.9 min (240 k-points) on 16 vCPUs (Intel Xeon).", "r²SCAN single point (26 atoms, 256 k-points, spin-polarised): 2.6 min on 16 vCPUs (Intel Xeon).", "Together these used 87 vCPU-minutes."]}}